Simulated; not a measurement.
{"formula": "RbTiO(AsO4)", "space_group": "Pna2_1", "property": "relaxed structure and ground state", "method": {"name": "B3LYP", "program": "dft", "in_general": "The crystal is relaxed with density functional theory in a plane-wave PAW code, using B3LYP, a hybrid functional that was fitted to molecules, with a fifth of exact exchange, with spin. DFT starts from a learned potential's guess (PET-MAD or PET-OMat) where that lies near the starting structure, and from the starting structure too where the guess goes far. A few collinear magnetic orders are tried wherever a moment survives, and the relaxation keeps the starting symmetry unless such an order lowers it. All this is at 0 K, for perfectly ordered crystals, without zero-point energy, spin–orbit coupling, a Hubbard U or long-range dispersion forces. Here r²SCAN relaxes each crystal first and searches its magnetic orders. B3LYP then relaxes it again on a coarser k-mesh, and its energy is corrected to the usual mesh by the change that r²SCAN shows between the two. In HSE06, where we tested it, that leaves an error of about 2 meV per atom in an insulator, and up to 20 in a metal. Where both functionals give a crystal no moments and a gap of over 0.15 eV, and r²SCAN shows that the coarser mesh displaces its structure, that is corrected in the same way."}, "structure": {"cell": {"a": 13.423, "b": 6.756, "c": 10.876}, "sites": [["Rb", "4a", 0.1085, 0.1947, 0], ["Rb", "4a", 0.1178, 0.7833, 0.2495], ["Ti", "4a", 0.1286, 0.5046, 0.5747], ["Ti", "4a", 0.2486, 0.7685, 0.8249], ["As", "4a", -0.0001, 0.3321, 0.3174], ["As", "4a", 0.1798, 0.0059, 0.5648], ["O", "4a", 0.0133, 0.5359, 0.6852], ["O", "4a", 0.0143, 0.4917, 0.4332], ["O", "4a", 0.1011, 0.8163, 0.8397], ["O", "4a", 0.1037, 0.1925, 0.2943], ["O", "4a", 0.1092, 0.2061, 0.5966], ["O", "4a", 0.1108, 0.8047, 0.5292], ["O", "4a", 0.2182, 0.5595, 0.6843], ["O", "4a", 0.2183, 0.4476, 0.4363], ["O", "4a", 0.244, 0.5456, 0.9417], ["O", "4a", 0.2438, 0.4602, 0.1855]], "relaxed_in": "B3LYP", "starting_structure": "a measured one from the Crystallography Open Database", "before_relaxation": {"space_group": "Pna2_1", "cell": {"a": 13.26, "b": 6.677, "c": 10.766}, "sites": [["Rb", "4a", 0.1092, 0.1936, 0], ["Rb", "4a", 0.1171, 0.7824, 0.2474], ["Ti", "4a", 0.126, 0.5053, 0.5757], ["Ti", "4a", 0.2487, 0.7699, 0.8263], ["As", "4a", 0.0003, 0.3284, 0.3188], ["As", "4a", 0.1797, 0.005, 0.5642], ["O", "4a", 0.0106, 0.539, 0.686], ["O", "4a", 0.0122, 0.489, 0.4349], ["O", "4a", 0.1, 0.8235, 0.8382], ["O", "4a", 0.1052, 0.1877, 0.2965], ["O", "4a", 0.107, 0.2036, 0.5959], ["O", "4a", 0.1102, 0.8031, 0.5286], ["O", "4a", 0.2176, 0.5566, 0.6853], ["O", "4a", 0.2187, 0.4524, 0.4357], ["O", "4a", 0.2412, 0.5448, 0.9424], ["O", "4a", 0.2429, 0.459, 0.1844]]}}, "values": {"volume_Å3_per_atom": 15.41, "density_g_per_cm3": 3.88, "band_gap_eV": 5.23, "least_direct_gap_eV": 5.23, "magnetic_order": "none"}, "measured": ["Measured at 295 K: a = 13.260 Å, b = 6.677 Å and c = 10.766 Å (Nordborg et al., Acta Crystallographica C, 2000; COD 2010745). The relaxed volume is 3.5% larger. In the measured cell, the relaxed fractional coordinates put every atom within 0.06 Å of its measured place."], "notes_on_the_results": {"notes": ["Relaxed RbTiO(AsO₄): space group Pna2_1, 64 atoms in the primitive cell, 15.41 Å³ per atom, 3.88 g/cm³", "Neighbours: Rb1 and Rb2 have 9 O at 2.78 to 3.47 Å [more O from 3.85 Å]. Ti1 has 6 O (1 at 1.73 and 5 at 1.97 to 2.17 Å) [TiO₆ octahedron, uneven bonds, angles 78 to 103°]. Ti2 has 6 O at 1.77 to 2.12 Å [TiO₆ octahedron, uneven bonds, angles 84 to 95°]. As1 and As2 have 4 O at 1.67 to 1.71 Å [AsO₄ tetrahedron, angles 105 to 113°]. O1, O6 and O9 have 1 As at 1.69 to 1.71 Å, 1 Ti at 1.97 to 2.10 Å (As–O–Ti 127 to 131°) and 2 Rb at 2.87 to 3.31 Å. O2, O4 and O10 have 1 As at 1.67 to 1.70 Å, 1 Ti at 2.00 to 2.17 Å (As–O–Ti 128 to 133°) and 2 Rb (1 at 2.78 to 2.85 and 1 at 3.13 to 3.25 Å). O3 has 1 As at 1.70 Å, 1 Ti at 2.01 Å (As–O–Ti 133°) and 1 Rb at 3.10 Å. O5 has 1 As at 1.69 Å, 1 Ti at 2.05 Å (As–O–Ti 134°) and 1 Rb at 3.47 Å. O7 has 2 Ti at 1.73 and 2.12 Å (141° apart) and 2 Rb at 2.97 and 3.20 Å. O8 has 2 Ti at 1.77 and 1.97 Å (144° apart) and 2 Rb at 2.94 and 3.33 Å. The shortest Rb–As distance is 3.51 Å, Ti–Ti 3.56 Å, Rb–Ti 3.83 Å and Rb–Rb 3.89 Å.", "Formation energy: −2.315 eV per atom, from bcc Rb (space group Im-3m), hcp Ti (space group P6_3/mmc), grey As (space group R-3m) and O₂ molecules.", "Magnetism: no moments.", "r²SCAN had relaxed the crystal to 14.95 Å³ per atom.", "Band gap (B3LYP): 5.23 eV, direct, at Γ. On this structure r²SCAN's gap is 3.72 eV, and direct."]}, "run_times": {"this_calculation": ["The learned potential PET-MAD, first guess at the structure, which DFT may not use (64 atoms): 22 s on 4 vCPUs (AMD EPYC).", "r²SCAN single point, 3 runs (64 atoms): from 49 s (54 k-points) to 92 s (12 k-points, spin-polarised) on 16 vCPUs (Intel Xeon), summing to 3.2 min.", "r²SCAN single point (64 atoms, 4 k-points): 51 s on 4 vCPUs (Intel Xeon).", "r²SCAN relaxation (64 atoms, 12 k-points, 6 steps): 89 s on 16 vCPUs (Intel Xeon).", "B3LYP relaxation (64 atoms, 4 k-points, 8 steps): 98 s on 32 vCPUs (AMD EPYC).", "r²SCAN single point with band energies, 2 runs (64 atoms, 12 k-points): 42 s (bands at 13 k-points) and 49 s (bands at 27 k-points) on 16 vCPUs.", "B3LYP single point with band energies (64 atoms, 8 k-points, bands at 1 k-point): 2.0 min on 32 vCPUs (Intel Xeon).", "Together these used 3.7 vCPU-hours."]}}